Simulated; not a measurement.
{"formula": "MgV4O10", "space_group": "P-1", "property": "magnetic ground state among collinear orders", "method": {"name": "r²SCAN+U (U = 1 eV on V)", "program": "dft", "known_error": "On oxides and halides with a U in our tests, it told rightly whether a magnet has a net moment or is an antiferromagnet in 158 of 184, missed measured ordered moments by 0.3 μB on average, and gave an order to 10 of 11 that really have none. Its competing phases and elements may have used any of our builds. Put on one zero, their energies agreed within 0.13 meV per atom in nine of ten, but about one magnetic run in fifty ended in another state."}, "notes": ["The moments are spins alone, and a site's is that within a sphere whose radius is about 0.4 of its atom's shortest bond.", "A label such as V1 counts that element's sites, in the structure's order.", "A U can give moments to a compound with one d electron that really has none, as it does the metal SrVO₃, and VO₂, whose ions really pair."], "caution": "Some of these results are doubtful; see the notes after them.", "values": {"magnetic_order": "ferromagnetic", "kind_of_order_is_decided_in_this_method": false, "net_moment_μB_per_formula_unit": 2.0, "magnetisation_T": 0.11, "site_moments_μB": {"V1": 0.68, "V2": 0.07, "O1": -0.09}, "list_of_orders": [{"order": "spins opposed in none of the V1–V1 pairs at 3.09 Å, all at 4.92 Å, all at 4.97 Å and all at 5.45 Å", "energy_meV_per_magnetic_atom": -0.1}, {"order": "spins opposed in none of the V1–V1 pairs at 3.09 Å, all at 4.92 Å, none at 4.97 Å and all at 5.45 Å", "energy_meV_per_magnetic_atom": -0.1}, {"order": "parallel spins", "energy_meV_per_magnetic_atom": 0}, {"order": "spins opposed in none of the V1–V1 pairs at 3.09 Å, none at 4.92 Å, all at 4.97 Å and none at 5.45 Å", "energy_meV_per_magnetic_atom": 0.1}, {"order": "spins opposed in all of the V1–V1 pairs at 3.09 Å, all at 4.92 Å, none at 4.97 Å and none at 5.45 Å", "energy_meV_per_magnetic_atom": 4.6}]}, "structure": {"cell": {"a": 4.971, "b": 6.514, "c": 6.553, "alpha": 79.54, "beta": 91.04, "gamma": 89.53}, "sites": [["Mg", "1a", 0, 0, 0], ["V", "2i", 0.422, 0.6943, 0.8363], ["V", "2i", 0.4422, 0.1993, 0.7034], ["O", "2i", 0.1085, 0.743, 0.8721], ["O", "2i", 0.1184, 0.161, 0.7216], ["O", "2i", 0.3962, 0.0352, 0.1776], ["O", "2i", 0.471, 0.7198, 0.5456], ["O", "2i", 0.4904, 0.3952, 0.8625]], "relaxed_in": "r²SCAN+U (U = 1 eV on V)", "starting_structure": "a calculated one from the Materials Project"}, "ground_state": {"method": "r²SCAN+U", "program": "dft", "energy_above_hull_meV_per_atom": 74}, "notes_on_the_results": {"notes": ["By their coarse meshes of k-points, the list's energies can be several meV off.", "Another structure of this formula, one from the Materials Project in space group P-1 too but with its atoms arranged differently, lies 54 meV per atom below the crystal.", "The magnetic order is undecided, since the lowest states are too close to rank with confidence. One of them has opposed spins and no net moment, and the values are for another.", "No state is clearly lower than this one, of those found from 23 collinear starts. The list's distances and energies, per magnetic atom, are from rougher runs with fewer k-points, on the structure relaxed from parallel spins. With the full k-points, and relaxed only where that promised a gain, the best other state lies 0.1 meV per magnetic atom lower. That is so slight that parallel spins are shown by convention. The gap depends on the order: in r²SCAN+U and on the same k-points, another state, with opposed spins and no net moment, has a gap that is 0.17 eV wider. The list leaves out further states, from +1.0 up. The atoms that count as magnetic here are half of the V.", "The electrons with a U may settle in several states, and this is the lowest that a search found in this cell."]}}